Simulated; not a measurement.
{"formula": "RhZn3", "space_group": "I4/mmm", "property": "orbital make-up of the electronic states", "method": {"name": "r²SCAN, with Löwdin's projections of the states", "program": "our DFT code", "known_error": "In our tests on 61 crystals, our DFT code and VASP agreed within 0.05 eV on a centre and 1 point on a share nine times in ten, but another choice of orbitals often changes a share by 10 to 60% of itself, and typically moves a centre by 0.1 eV, or by 0.3 for an early metal's d and 0.7 for a metal's p."}, "notes": ["Our DFT code projects the states on free atoms' orbitals, made orthogonal by Löwdin's method, and our own script averages over energy, so counts and shares are approximate.", "A shell's centre is the mean energy of the middle 80% of its filled states, over all its element's atoms, and its marks are the means around their 10% and 90% points. Its count includes its share of the bonds, so a formally empty shell has one too.", "In our tests against measurement (in arXiv:1505.05245 and arXiv:2007.11150), r²SCAN put the d states of Zn and Cd 1.6 to 3.2 eV too high.", "Energies are from the Fermi level, and states are counted down to −12 eV, or −17 for Zn 3d. A shell may have gaps between its marks, so its centre is a mean and needn't be a level. Weight in a distant band can pull a mark far out, and the centre too.", "Densities of states are of both spins, and are converged to about 5%, except beside narrow peaks and in dips. Those at the Fermi level are averaged over about 0.1 eV, so beside a steep edge they take in its tail."], "caution": "Some of these results are doubtful; see the notes after them.", "values": {"filled_shells": {"Rh 4d": {"electrons_per_atom": 8.9, "centre_eV": -2.31, "lower_mark_eV": -4.9, "upper_mark_eV": -0.9}, "Zn 3d": {"electrons_per_atom": 10.0, "centre_eV": -7.44, "lower_mark_eV": -8.1, "upper_mark_eV": -6.8}}, "states_at_the_fermi_level_per_eV_per_atom": 0.31, "mean_states_per_eV_per_atom_in_ranges_from_the_fermi_level": {"−1.5 to 0 eV": 0.5, "−0.3 to 0 eV": 0.33, "0 to 0.3 eV": 0.29, "0 to 1.5 eV": 0.24}, "shares_at_the_fermi_level_percent": {"Rh 4d": 32, "Zn 3d": 2, "the rest": 66}, "states_at_the_fermi_level_per_eV_per_atom_of_its_element": {"Rh 4d": 0.39, "Zn 3d": 0.008}}, "structure": {"cell": {"a": 3.662, "c": 8.036}, "sites": [["Rh", "2a", 0, 0, 0], ["Zn", "2b", 0, 0, 0.5], ["Zn", "4d", 0, 0.5, 0.25]], "relaxed_in": "r²SCAN", "starting_structure": "a calculated one from the Materials Project"}, "ground_state": {"method": "r²SCAN", "program": "our DFT code", "energy_above_hull_meV_per_atom": 22, "magnetic_order": "none"}, "notes_on_the_results": {"notes": ["Within 1.5 eV of the Fermi level the density of states, per eV and atom and averaged over about 0.1 eV, is highest (0.90) at −0.85 eV. It stays above half of that from −1.03 to −0.53 eV. Within 1.5 eV of the Fermi level it is lowest (0.18) at the upper end of that range.", "The rest of the states lies in shells that aren't named, such as most elements' outer s, or in no orbital, as between the atoms. At the Fermi level it is so large that the named shells are a poor description. Most metals' empty p shells aren't projected on, so their neighbours' counts and shares take in part of that weight.", "The remaining notes are on the crystal's structure and ground state.", "The crystal lies 22 meV per atom above another structure of this formula, one from Alexandria in space group I4/mmm too but with its atoms arranged differently."]}, "run_times": {"this_property": ["Our DFT code, r²SCAN single point with density of states (4 atoms, 11×11×11 k-mesh, 20×20×20 k-mesh for the density of states): 27 s on 4 vCPUs (AMD EPYC)."]}}